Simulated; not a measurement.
{"material": "amorphous Hf₀.₈Al₀.₂O₁.₉ on 4H-SiC", "family": "amorphous insulators on GaN and silicon carbide", "design": {"channel": "4H-SiC", "host": "Hf", "guest": "Al", "share": 0.2, "nitrogen": 0}, "what": "one cell of amorphous Hf₀.₈Al₀.₂O₁.₉", "formula": "Al8Hf32O76", "method": "Quenched from the melt with the learned potential PET-MAD, which also gave the vibrations, and relaxed with its cell in r²SCAN (our DFT code). The gap with vibrations is from one snapshot, so its difference from the gap at rest is noisy. A gap is at Γ. It passes over one filled level for every 20 anions, and up to as many empty ones that are spread over fewer than ten atoms. The optical permittivity is from r²SCAN in VASP.", "check_against_measurements": {"summary": "Barriers for holes were compared with 18 photoemission values from three groups, mostly of simple oxides on GaN. A change of insulator within one group's values was 0.63 eV off, against 1.03 eV for predicting no change, but among the metal oxides alone it was hardly better than predicting no change. Barriers for electrons failed the same check (1.6 eV off, no better than no change), and oxynitrides, the interface's own dipole and the other properties are unchecked.", "properties": {"barrier for holes": {"bar": "missed, with an error in a change of 0.63 eV, where 0.5 was allowed and predicting no change gives 1.03", "least_change_taken_as_resolved": "0.65 eV"}}, "failed": {"barrier for electrons": "an error in a change of 1.63 eV, against a bar of 0.50 and 1.60 for predicting no change"}}, "known_limit": "Against 12 measured cases on GaN and SiC, ten of this method's conduction edges were within about 0.8 eV, as often high as low. MgO's was about 3 eV too low, and that of an oxide of Al and Ti 1.5 eV too high. So a change in the barrier for electrons between insulators was no better than predicting none.", "caveats": ["By our own rule, a cell is partly crystallised if its cations' strongest Bragg peak is over half a perfect crystal's. Glassy ones have 0.15 to 0.4 of it, and some lie between.", "The hybrid's gaps of these glasses can miss those of real films by about 2 eV either way. Silica's is 9.9 eV against a measured 8.9 (Afanas'ev and Stesmans, 2000), and MgO's barriers on GaN are 2.3 eV for holes and 0.1 for electrons, against a measured 1.2 and 2.8 (Supardan and colleagues, 2019)."], "quench_ps": 14.7, "partly_crystallised": false, "density_g_cm3": 7.856, "optical_permittivity_zz": 3.791, "gap_ev": {"r2scan": 4.603, "hse06": 5.686, "dielectric_dependent_pbe0": 6.573, "dielectric_dependent_pbe0_with_vibrations": 6.382}, "cations": {"Al": {"anions_around": 4.25, "median_bond_angstrom": 1.78}, "Hf": {"anions_around": 6.25, "median_bond_angstrom": 2.112}}, "largest_force_left_ev_angstrom": 0.019, "structure_from_learned_potential": {"lattice_angstrom": [[11.477, 0.0, 0.0], [0.0, 11.477, 0.0], [0.0, 0.0, 11.477]], "sites_fractional": [["O", 0.1512, 0.9617, 0.3769], ["Al", 0.1158, 0.2766, 0.8576], ["O", 0.9841, 0.8923, 0.2118], ["O", 0.0131, 0.4976, 0.4021], ["Hf", 0.8681, 0.5741, 0.0301], ["O", 0.6974, 0.9823, 0.5821], ["Hf", 0.1556, 0.7279, 0.761], ["O", 0.7489, 0.7824, 0.3362], ["Hf", 0.2666, 0.4853, 0.6684], ["O", 0.7729, 0.6414, 0.8747], ["O", 0.3314, 0.438, 0.2841], ["Hf", 0.0549, 0.042, 0.2551], ["O", 0.4349, 0.4957, 0.5827], ["Hf", 0.7166, 0.8111, 0.9435], ["O", 0.9549, 0.4928, 0.8844], ["O", 0.2114, 0.8048, 0.1163], ["Hf", 0.493, 0.6752, 0.6671], ["Hf", 0.2902, 0.0547, 0.4463], ["O", 0.5693, 0.7086, 0.963], ["Hf", 0.1421, 0.6234, 0.4447], ["O", 0.1558, 0.4172, 0.8058], ["O", 0.5658, 0.9261, 0.4273], ["O", 0.35, 0.2583, 0.146], ["O", 0.4019, 0.0611, 0.3068], ["O", 0.6642, 0.5784, 0.1023], ["Hf", 0.2211, 0.9368, 0.0169], ["O", 0.5029, 0.1637, 0.8412], ["O", 0.1404, 0.6048, 0.2613], ["Hf", 0.688, 0.8112, 0.4942], ["O", 0.6209, 0.1476, 0.3847], ["O", 0.0407, 0.7552, 0.4373], ["Hf", 0.4603, 0.9742, 0.8309], ["O", 0.1324, 0.6036, 0.627], ["O", 0.312, 0.6685, 0.4119], ["O", 0.921, 0.3332, 0.675], ["O", 0.9376, 0.0487, 0.407], ["O", 0.3451, 0.9036, 0.4933], ["Hf", 0.0243, 0.9093, 0.5019], ["Hf", 0.4715, 0.2346, 0.2849], ["O", 0.7797, 0.1247, 0.7501], ["O", 0.3291, 0.2422, 0.4295], ["Hf", 0.4606, 0.2969, 0.5666], ["Hf", 0.8702, 0.2741, 0.0771], ["O", 0.5497, 0.1138, 0.154], ["Al", 0.1064, 0.4995, 0.933], ["Al", 0.5846, 0.0581, 0.5085], ["Hf", 0.8, 0.157, 0.337], ["O", 0.6168, 0.9683, 0.9103], ["O", 0.7552, 0.4714, 0.4102], ["O", 0.777, 0.299, 0.2352], ["O", 0.3438, 0.3149, 0.7045], ["Al", 0.3559, 0.2106, 0.8181], ["O", 0.0406, 0.5561, 0.074], ["O", 0.7891, 0.8645, 0.7905], ["Hf", 0.9775, 0.1871, 0.5944], ["Al", 0.8058, 0.9847, 0.6945], ["O", 0.3116, 0.0659, 0.7676], ["O", 0.8691, 0.5376, 0.2105], ["O", 0.4509, 0.8121, 0.2639], ["O", 0.5531, 0.5592, 0.7705], ["Al", 0.4069, 0.7927, 0.4138], ["Hf", 0.6768, 0.0556, 0.0488], ["O", 0.7495, 0.1962, 0.9812], ["Hf", 0.545, 0.9664, 0.2588], ["Hf", 0.2108, 0.6363, 0.1038], ["O", 0.7874, 0.4196, 0.0406], ["O", 0.9909, 0.72, 0.7838], ["O", 0.5513, 0.3628, 0.1897], ["O", 0.8598, 0.8202, 0.5646], ["O", 0.1472, 0.0841, 0.5628], ["O", 0.8421, 0.2469, 0.4838], ["O", 0.4537, 0.1145, 0.5604], ["O", 0.61, 0.2758, 0.6422], ["Hf", 0.1483, 0.016, 0.7255], ["Hf", 0.179, 0.2551, 0.1088], ["O", 0.8091, 0.9482, 0.0316], ["O", 0.9544, 0.01, 0.6491], ["O", 0.171, 0.1816, 0.2818], ["O", 0.8586, 0.5401, 0.6436], ["O", 0.065, 0.2935, 0.4923], ["Hf", 0.8403, 0.7091, 0.7048], ["O", 0.1776, 0.6392, 0.9215], ["Hf", 0.6992, 0.4658, 0.2436], ["Al", 0.8691, 0.4438, 0.7669], ["O", 0.7329, 0.0143, 0.2388], ["Hf", 0.6227, 0.5277, 0.9159], ["O", 0.2461, 0.2266, 0.9254], ["Hf", 0.4292, 0.5257, 0.4019], ["O", 0.2389, 0.4607, 0.4939], ["O", 0.6717, 0.7133, 0.64], ["O", 0.1429, 0.0729, 0.0915], ["O", 0.4971, 0.4171, 0.9591], ["Hf", 0.1838, 0.3373, 0.3745], ["O", 0.3859, 0.6086, 0.1075], ["O", 0.0685, 0.1716, 0.7613], ["Hf", 0.4034, 0.4241, 0.102], ["O", 0.1598, 0.8942, 0.8611], ["O", 0.5146, 0.3628, 0.4132], ["O", 0.2278, 0.4387, 0.042], ["O", 0.1372, 0.8615, 0.6377], ["Hf", 0.886, 0.4255, 0.5039], ["O", 0.7307, 0.4, 0.822], ["O", 0.3219, 0.641, 0.7261], ["Al", 0.0181, 0.5104, 0.2378], ["O", 0.0314, 0.286, 0.9903], ["O", 0.0824, 0.3679, 0.2199], ["Hf", 0.5362, 0.698, 0.1439], ["O", 0.3845, 0.9478, 0.9805], ["O", 0.8284, 0.7397, 0.0681], ["O", 0.5522, 0.5804, 0.2878], ["Hf", 0.6658, 0.2374, 0.7975], ["O", 0.5173, 0.7107, 0.4885], ["O", 0.6204, 0.8611, 0.124], ["Hf", 0.8212, 0.8591, 0.1966], ["O", 0.9242, 0.15, 0.1953], ["O", 0.4717, 0.837, 0.7352]]}, "structure_after_r2scan": {"lattice_angstrom": [[11.276, 0.055, 0.287], [0.055, 11.738, 0.042], [0.287, 0.042, 11.415]], "sites_fractional": [["O", 0.1559, 0.9694, 0.3787], ["Al", 0.1144, 0.2791, 0.8564], ["O", 0.0167, 0.9086, 0.1642], ["O", 0.0076, 0.5007, 0.4052], ["Hf", 0.8641, 0.5756, 0.0346], ["O", 0.6939, 0.9789, 0.5854], ["Hf", 0.1534, 0.729, 0.7586], ["O", 0.7755, 0.7956, 0.3336], ["Hf", 0.2666, 0.4854, 0.6606], ["O", 0.7697, 0.6445, 0.8757], ["O", 0.3312, 0.427, 0.2785], ["Hf", 0.0628, 0.0486, 0.2569], ["O", 0.4346, 0.4782, 0.5746], ["Hf", 0.7172, 0.8111, 0.9496], ["O", 0.9532, 0.4955, 0.8869], ["O", 0.2273, 0.7861, 0.1144], ["Hf", 0.4914, 0.6977, 0.6723], ["Hf", 0.2948, 0.0543, 0.4538], ["O", 0.5639, 0.7143, 0.9687], ["Hf", 0.1388, 0.6231, 0.4415], ["O", 0.1535, 0.4167, 0.8011], ["O", 0.5797, 0.9296, 0.4188], ["O", 0.3536, 0.2552, 0.1391], ["O", 0.4053, 0.0598, 0.3085], ["O", 0.6691, 0.5808, 0.0996], ["Hf", 0.1818, 0.921, 0.0306], ["O", 0.495, 0.1621, 0.8448], ["O", 0.1443, 0.5976, 0.2587], ["Hf", 0.6969, 0.8152, 0.4907], ["O", 0.6226, 0.1478, 0.39], ["O", 0.0554, 0.7643, 0.43], ["Hf", 0.4502, 0.9787, 0.8507], ["O", 0.1308, 0.6063, 0.6238], ["O", 0.3165, 0.6631, 0.4141], ["O", 0.9108, 0.3321, 0.6841], ["O", 0.9272, 0.0228, 0.3895], ["O", 0.3473, 0.9028, 0.4955], ["Hf", 0.0233, 0.9105, 0.5035], ["Hf", 0.4722, 0.2312, 0.2763], ["O", 0.7515, 0.1228, 0.7658], ["O", 0.3307, 0.2396, 0.4256], ["Hf", 0.4683, 0.2938, 0.5605], ["Hf", 0.8697, 0.2751, 0.0832], ["O", 0.5544, 0.1115, 0.1519], ["Al", 0.1064, 0.4978, 0.9314], ["Al", 0.5834, 0.0518, 0.5085], ["Hf", 0.8004, 0.153, 0.3404], ["O", 0.6067, 0.9636, 0.9273], ["O", 0.7536, 0.4586, 0.4149], ["O", 0.7733, 0.2947, 0.2441], ["O", 0.3388, 0.3087, 0.6948], ["Al", 0.3506, 0.2058, 0.8073], ["O", 0.0405, 0.5533, 0.0752], ["O", 0.7832, 0.8646, 0.7892], ["Hf", 0.9797, 0.1916, 0.6062], ["Al", 0.7912, 0.9915, 0.7032], ["O", 0.3047, 0.0636, 0.7675], ["O", 0.8656, 0.5417, 0.218], ["O", 0.4522, 0.8115, 0.2671], ["O", 0.5408, 0.5726, 0.7704], ["Al", 0.4041, 0.788, 0.4169], ["Hf", 0.6882, 0.0592, 0.0427], ["O", 0.753, 0.2043, 0.9836], ["Hf", 0.5484, 0.9619, 0.254], ["Hf", 0.2174, 0.6252, 0.0961], ["O", 0.7928, 0.4196, 0.0589], ["O", 0.9874, 0.7155, 0.7873], ["O", 0.5537, 0.362, 0.1793], ["O", 0.8677, 0.8169, 0.5624], ["O", 0.1435, 0.0875, 0.569], ["O", 0.8511, 0.2353, 0.4853], ["O", 0.452, 0.1134, 0.5631], ["O", 0.6094, 0.2864, 0.6506], ["Hf", 0.1407, 0.0145, 0.734], ["Hf", 0.1805, 0.2546, 0.1043], ["O", 0.8184, 0.9482, 0.0192], ["O", 0.941, 0.0179, 0.6484], ["O", 0.1689, 0.185, 0.2819], ["O", 0.8616, 0.5408, 0.6444], ["O", 0.0647, 0.3019, 0.5013], ["Hf", 0.8406, 0.71, 0.7027], ["O", 0.1797, 0.6344, 0.9145], ["Hf", 0.6994, 0.4611, 0.2461], ["Al", 0.8695, 0.45, 0.7709], ["O", 0.7386, 0.0166, 0.2256], ["Hf", 0.6158, 0.5395, 0.9091], ["O", 0.245, 0.2323, 0.9207], ["Hf", 0.4214, 0.5112, 0.3976], ["O", 0.2379, 0.462, 0.4866], ["O", 0.6745, 0.7173, 0.6398], ["O", 0.1509, 0.0804, 0.0902], ["O", 0.5103, 0.4041, 0.9448], ["Hf", 0.1848, 0.3362, 0.3715], ["O", 0.3961, 0.5931, 0.1055], ["O", 0.0618, 0.1703, 0.7719], ["Hf", 0.4094, 0.4148, 0.09], ["O", 0.1424, 0.891, 0.8655], ["O", 0.52, 0.3572, 0.4006], ["O", 0.2329, 0.4368, 0.034], ["O", 0.1322, 0.867, 0.6413], ["Hf", 0.8834, 0.4198, 0.5082], ["O", 0.7275, 0.4123, 0.8293], ["O", 0.3201, 0.6424, 0.7101], ["Al", 0.0169, 0.5097, 0.239], ["O", 0.0321, 0.2936, 0.9931], ["O", 0.0817, 0.3686, 0.2227], ["Hf", 0.5366, 0.6945, 0.1491], ["O", 0.35, 0.9512, 0.9873], ["O", 0.8416, 0.7434, 0.0661], ["O", 0.5535, 0.579, 0.2932], ["Hf", 0.6525, 0.2528, 0.8093], ["O", 0.5221, 0.7278, 0.4952], ["O", 0.6355, 0.8499, 0.1304], ["Hf", 0.8425, 0.8689, 0.1855], ["O", 0.9314, 0.1542, 0.1981], ["O", 0.4635, 0.8454, 0.7506]]}, "run_times": ["r²SCAN and HSE06 on the channel's crystal in our DFT code (8 atoms): 8 s on 16 vCPUs (Intel Xeon).", "melt, quench and vibrations of the glass with PET-MAD, 6 runs (116 atoms): 1,861 to 2,797 s each on 4 vCPUs (AMD EPYC).", "r²SCAN relaxation of the glass in our DFT code, 6 runs (116 atoms): 190 to 754 s each on 16 vCPUs (AMD EPYC, Intel Xeon).", "levels of the glass in our DFT code, once with HSE06 and twice with dielectric-dependent PBE0, 6 runs (116 atoms): 586 to 992 s each on 16 vCPUs (AMD EPYC, Intel Xeon).", "melt and quench of the insulator on the channel with PET-MAD, 10 runs (267 atoms): 998 to 1,967 s each on 16 vCPUs (AMD EPYC).", "r²SCAN relaxation of the stack in our DFT code, 10 runs (363 atoms): 202 to 383 s each on 16 vCPUs (AMD EPYC, Intel Xeon)."]}